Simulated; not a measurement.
{"formula": "Sc3PdAl2", "space_group": "P4/mmm", "property": "electric field gradients and quadrupole couplings", "method": {"name": "r²SCAN", "program": "our DFT code", "known_error": "In our tests on 74 crystals, 83 quadrupole couplings of various elements lay typically 10% from the measured ones, and within 25% four times in five, though small ones can be far off."}, "notes": ["The gradients are for atoms at rest. Vzz is the tensor's principal value of largest size. A coupling is the size of eQVzz/h, for the isotope's tabulated quadrupole moment Q (Stone, IAEA, INDC(NDS)-0833, 2021). A site's number counts its element's sites in the structure's order.", "The gradient at Pd is what is left of large parts that cancel. In our repeats of gradients over 0.3 × 10²¹ V/m² that passed our other checks, our DFT code's and VASP's sizes differed by over a quarter at 3 of 36 sites of Pd and 12 of 55 of Pt."], "caution": "Some of these results are doubtful; see the notes after them.", "structure": {"cell": {"a": 3.372, "c": 9.922}, "sites": [["Sc", "1a", 0, 0, 0], ["Sc", "2g", 0, 0, 0.3418], ["Pd", "1d", 0.5, 0.5, 0.5], ["Al", "2h", 0.5, 0.5, 0.1702]], "relaxed_in": "r²SCAN", "starting_structure": "a calculated one from the Alexandria database"}, "values": {"sites": {"Sc1": {"Vzz_1e21_V_per_m2": -0.11, "asymmetry": 0.0, "isotope": "45Sc", "quadrupole_coupling_size_MHz": 0.597, "highest_NQR_line_MHz": 0.128}, "Sc2": {"Vzz_1e21_V_per_m2": 0.51, "asymmetry": 0.0, "isotope": "45Sc", "quadrupole_coupling_size_MHz": 2.69, "highest_NQR_line_MHz": 0.577}, "Pd": {"Vzz_1e21_V_per_m2": -4.12, "asymmetry": 0.0, "isotope": "105Pd", "quadrupole_coupling_size_MHz": 65.7, "highest_NQR_line_MHz": 19.7}, "Al": {"Vzz_1e21_V_per_m2": -0.1, "asymmetry": 0.0, "Vzz_axis": "along c", "isotope": "27Al", "quadrupole_coupling_size_MHz": 0.369, "highest_NQR_line_MHz": 0.111}}}, "ground_state": {"method": "r²SCAN", "program": "our DFT code", "energy_above_hull_meV_per_atom": 22, "magnetic_order": "none"}, "notes_on_the_results": {"notes": ["By Löwdin's projections, Al's p orbital along the axis of Vzz holds 0.90 electrons, and the two across it 0.84 each on average. These counts move charge from anions to cations, so they compare only between sites with like neighbours, and to about 0.03 electron. In our tests an imbalance of under 0.2 electron followed the gradient poorly.", "At Sc1, Sc2 and Pd, a coarser mesh of k-points may change the gradient by up to a quarter, or by 0.04 × 10²¹ V/m² where it is small."]}, "run_times": {"this_property": ["Our DFT code, r²SCAN single point with electric field gradients (6 atoms, 3,468 k-points): 8 s on 16 vCPUs (AMD EPYC).", "Our DFT code, r²SCAN single point with electric field gradients (6 atoms, 1,600 k-points): 15 s on 4 vCPUs (AMD EPYC).", "Our DFT code, r²SCAN single point (6 atoms, 768 k-points): 13 s on 4 vCPUs (AMD EPYC).", "Together these used 4.0 vCPU-minutes."]}}